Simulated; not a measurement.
{"formula": "Zr6CO", "space_group": "R32", "property": "surface energy and work function", "of": {"face": "(0 0 0 1)", "terminations": ["half a plane of O, with 3 Zr at 1.29 Å beneath it as cut", "half a plane of O, with 3 Zr at 1.34 Å beneath it as cut"]}, "method": {"name": "r²SCAN on a slab", "program": "dft", "known_error": "In our r²SCAN tests, work functions were 0.2 eV too low on average and up to 0.7 (37 faces of 16 crystals), and five elements' mean surface energies within 21% of measurement; compounds' are untested."}, "notes": ["The surface stress is rough: in our test on one face of a metal, it went from 0.8 to 1.9 N/m with the mesh and the thickness.", "The cut leaves half of one plane on each side, and a face that ends in a whole plane can have very different values.", "The cut breaks 32.1 Zr–Zr (3.16 to 3.29 Å) and 10.7 Zr–O (2.27 to 2.30 Å) bonds per nm², for the two new faces together.", "The slab's two sides differ, so its energy and stress are their means, and any pair of numbers is in the order of the terminations.", "The slab is bare and stoichiometric. A learned potential (PET-OMat) chose its cut and starting positions, from which r²SCAN relaxed it, with its middle held. A reconstruction may have been missed, and no other thickness was tried."], "caution": "The crystal's structure or ground state is in some doubt; see the notes after the results.", "structure": {"cell": {"a": 5.693, "c": 31.79}, "sites": [["Zr", "9d", 0.3444, 0, 0], ["Zr", "9e", 0.3447, 0, 0.5], ["Zr", "18f", 0.003, 0.6547, 0.4172], ["C", "6c", 0, 0, 0.2908], ["O", "6c", 0, 0, 0.126]], "relaxed_in": "r²SCAN", "starting_structure": "a calculated one, made by putting other elements into a structure from the Materials Project or the Crystallography Open Database and relaxing it with the learned potential PET-OMat", "slab": {"atoms": 32, "thickness_A": 10.6, "surface_cell": {"a": 5.69, "b": 9.86, "gamma": 90.0}}}, "values": {"mean_surface_energy_J_per_m2": 1.82, "work_function_eV": [4.14, 4.05], "mean_tensile_surface_stress_averaged_over_directions_N_per_m": 0.7, "outer_atoms_move_out_from_slab_middle_A": [{"O": -0.39}, {"O": -0.4}]}, "ground_state": {"method": "r²SCAN", "program": "dft", "energy_above_hull_meV_per_atom": 51, "magnetic_order": "none"}, "notes_on_the_results": {"notes": ["Another cut of this face gives 1.8 J/m², as the mean of its two sides.", "The remaining notes are on the crystal's structure and ground state.", "Another structure of this formula, one from Alexandria in space group P-31c, lies 12 meV per atom below the crystal."]}, "run_times": {"this_property": ["The learned potential PET-OMat, first guess at the structure, which DFT may not use (16 atoms): 7 s on 4 vCPUs (Intel Xeon).", "The learned potential PET-OMat, screening and relaxations of candidate slabs, 4 runs: from 67 s (at most 112 atoms, 1 face) to 6.1 min (at most 112 atoms, 14 faces) on 16 vCPUs (AMD EPYC), summing to 10 min.", "r²SCAN relaxation in a fixed cell (16 atoms, 49 k-points, cell with vacuum, 5 steps): 42 s on 4 vCPUs (Intel Xeon 6975P-C).", "r²SCAN relaxation in a fixed cell, 4 runs (cell with vacuum): from 72 s (32 atoms, 28 k-points, 5 steps) to 13 min (112 atoms, 14 k-points, 8 steps) on 16 vCPUs, summing to 26 min.", "r²SCAN single point, 10 runs: from 17 s (16 atoms, 100 k-points, cell with vacuum) to 4.8 min (96 atoms, 25 k-points, cell with vacuum) on 16 vCPUs (AMD EPYC), summing to 21 min.", "Together these used 15 vCPU-hours.", "These runs were for 5 cuts of its faces together."]}}